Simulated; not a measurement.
{"formula": "BiUS4", "space_group": "P2/m", "property": "magnetic ground state among collinear orders", "method": {"name": "r²SCAN+rVV10", "program": "dft", "known_error": "On compounds of Ce, Yb and the actinides in our tests, it told rightly whether a magnet has a net moment or is an antiferromagnet in 29 of 41, and gave moments to 30 of 43 that have no magnetic order. Its competing phases and elements may have used any of our builds. Put on one zero, their energies agreed within 0.13 meV per atom in nine of ten, but about one magnetic run in fifty ended in another state."}, "notes": ["The moments are spins alone, and a site's is that within a sphere whose radius is about 0.4 of its atom's shortest bond.", "A label such as S2 counts that element's sites, in the structure's order.", "The values with spin–orbit coupling rest on a further run, with no atom moved and the spins started along c. All the others leave it out. A small change in an actinide's spin doesn't show that the coupling matters little.", "A partly filled 5f shell has several states in r²SCAN, and a calculation can end in one that is up to 0.1 eV per atom above the lowest, with another gap and another ranking of the magnetic orders.", "The moments on uranium are the spins alone, without the orbital moment, which opposes the spin and is usually as large or larger. The real moments on uranium, and their order, may be quite different, or they may vanish.", "r²SCAN puts the filled 5f levels of uranium too high and the empty ones too low, so the real gap may be much wider than r²SCAN's.", "The ground state's two gaps alone don't show whether spin–orbit coupling has inverted the bands.", "With spin–orbit coupling a gap in r²SCAN+rVV10 is usually too narrow, unless the bands are inverted, so it needn't be nearer the real one than the gap without."], "caution": "Some of these results are doubtful; see the notes after them.", "values": {"magnetic_order": "antiferromagnetic", "kind_of_order_is_decided_in_this_method": true, "net_moment_μB_per_formula_unit": 0.0, "site_moments_μB": {"U": [1.2, -1.2], "S2": [0.06, -0.06]}, "with_spin_orbit": {"sizes_of_spin_moments_μB": {"U": 1.09}}, "without_it_on_the_same_k_points": {"sizes_of_spin_moments_μB": {"U": 1.2}}, "list_of_orders": [{"order": "the ground state's order (spins opposed in all of the U–U pairs at 4.03 Å, none at 5.80 Å and all at 6.91 Å)", "energy_meV_per_magnetic_atom": -5.8}, {"order": "spins opposed in all of the U–U pairs at 4.03 Å, all at 5.80 Å and none at 6.91 Å", "energy_meV_per_magnetic_atom": -5.7}, {"order": "spins opposed in all of the U–U pairs at 4.03 Å, none at 5.80 Å and none at 6.91 Å", "energy_meV_per_magnetic_atom": -5.0}, {"order": "spins opposed in all of the U–U pairs at 4.03 Å, all at 5.80 Å and all at 6.91 Å", "energy_meV_per_magnetic_atom": -4.9}, {"order": "parallel spins", "energy_meV_per_magnetic_atom": 0}]}, "structure": {"cell": {"a": 5.805, "b": 4.027, "c": 6.912, "beta": 90.41}, "sites": [["Bi", "1a", 0, 0, 0], ["U", "1f", 0, 0.5, 0.5], ["S", "2m", 0.2416, 0, 0.3535], ["S", "2n", 0.2495, 0.5, 0.8109]], "relaxed_in": "r²SCAN+rVV10", "starting_structure": "a calculated one from the Open Quantum Materials Database"}, "ground_state": {"method": "r²SCAN+rVV10", "program": "dft", "energy_above_hull_meV_per_atom": 58}, "notes_on_the_results": {"notes": ["By their coarse meshes of k-points, the list's energies can be several meV off.", "Spins are opposed in all of the U–U pairs at 4.03 Å and in none at 5.80 Å. The spins form alternating (011) layers, 3.5 Å apart.", "This is the lowest state found from 13 collinear starts. The list's distances and energies, per U, are from rougher runs with fewer k-points, on the structure relaxed from parallel spins. With the full k-points, and relaxed only where that promised a gain, this state lies 5.8 meV per U below parallel spins. Relaxing this order promised next to no gain, so its structure is the one to which the parallel start relaxed. The list leaves out further states, from −1.1 up."]}}